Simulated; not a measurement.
{"formula": "Cs3TaS4", "space_group": "Pnma", "property": "phonon spectrum", "method": {"name": "harmonic phonons by finite displacements in r²SCAN+rVV10", "program": "The DFT code for the forces and phonopy 4.13 for the interpolation, with our own scripts for the force constants and sums", "known_error": "In our tests of r²SCAN on insulators without moments, the highest optical frequency at Γ, without any longitudinal shift, was typically 1.3% from the measured one (91 crystals) and the entropy at 298 K 1.2% (62), with nine in ten within about 6 and 4%, but one soft polar mode was 30% too low."}, "notes": ["The force constants are from frozen waves at 8 distinct wavevectors, on a superlattice that is at least 19 Å across.", "The LO–TO splitting is from Born charges and ε∞ found by perturbation theory with r²SCAN.", "The optical frequencies at Γ are without the shift of the longitudinal modes.", "The sums over the modes are given whether or not the crystal survives to each temperature, and leave out anharmonicity and thermal expansion.", "An instability between the calculated wavevectors could be missed, as could a weak one to a uniform strain.", "The Debye temperature is that of a Debye spectrum with the same mean frequency, and can lie far from the usual one, which rests on the sound waves.", "The dispersion's lines are in the reciprocal axes of the conventional cell, and run from Γ up to the wave that doubles the primitive cell. A point with * is interpolated, which is least sure for the lowest branches, and can make a real mode imaginary. At ζ = 0 the longitudinal modes have their shift for that direction. Only the lowest and the highest modes are listed, and … stands for the rest.", "Wavevectors q are in the reciprocal axes of the conventional cell.", "The values leave out spin–orbit coupling.", "The remaining notes are on the crystal's structure and ground state.", "The gap in r²SCAN+rVV10 is typically 20 to 30% too narrow, by our tests."], "structure": {"cell": {"a": 9.91, "b": 11.494, "c": 9.93}, "sites": [["Cs", "4c", 0.1492, 0.25, 0.0872], ["Cs", "8d", 0.0461, 0.5393, 0.2915], ["Ta", "4c", 0.2222, 0.25, 0.5179], ["S", "4c", 0.0095, 0.25, 0.43], ["S", "4c", 0.2076, 0.25, 0.7461], ["S", "8d", 0.1678, 0.5861, 0.9522]], "relaxed_in": "r²SCAN+rVV10", "starting_structure": "a measured one from the Crystallography Open Database"}, "values": {"has_imaginary_modes": false, "highest_frequency_cm-1": 444, "optical_frequencies_at_gamma_cm-1": [18, 23, 28, 33, 33, 38, 39, 40, 41, 42, 43, 45, 46, 46, 49, 49, 50, 52, 52, 53, 56, 56, 58, 58, 59, 61, 62, 62, 63, 64, 64, 67, 72, 72, 73, 74, 75, 79, 79, 80, 81, 83, 84, 84, 86, 95, 96, 96, 102, 104, 105, 108, 108, 109, 110, 110, 112, 156, 157, 159, 163, 168, 169, 169, 170, 171, 172, 173, 176, 176, 177, 177, 179, 181, 181, 183, 184, 411, 411, 414, 415, 415, 416, 417, 417, 424, 426, 428, 433, 442, 443, 443, 443], "highest_longitudinal_frequency_at_gamma_cm-1": 444, "frequencies_at_zone_boundary_cm-1": {"q = (1/2, 0, 1/2)": [13, 13, 31, 31, 32, 32, 33, 33, 37, 37, 39, 39, 46, 46, 48, 48, 49, 49, 50, 50, 54, 54, 56, 56, 61, 61, 61, 61, 63, 63, 64, 64, 64, 64, 67, 67, 70, 70, 72, 72, 76, 76, 77, 77, 84, 84, 88, 88, 97, 97, 98, 98, 108, 108, 108, 108, 109, 109, 110, 110, 156, 156, 159, 159, 168, 168, 169, 169, 171, 171, 172, 172, 180, 180, 180, 180, 181, 181, 181, 181, 412, 412, 412, 412, 416, 416, 424, 424, 428, 428, 434, 434, 443, 443, 444, 444], "q = (1/2, 0, 0)": [14, 14, 23, 23, 28, 28, 35, 35, 40, 40, 42, 42, 44, 44, 46, 46, 46, 46, 48, 48, 54, 54, 56, 56, 56, 56, 59, 59, 59, 59, 65, 65, 66, 66, 69, 69, 73, 73, 74, 74, 76, 76, 80, 80, 83, 83, 91, 91, 96, 96, 99, 99, 104, 104, 108, 108, 110, 110, 111, 111, 156, 156, 160, 160, 169, 169, 170, 170, 171, 171, 173, 173, 179, 179, 180, 180, 181, 181, 181, 181, 414, 414, 414, 414, 416, 416, 420, 420, 428, 428, 434, 434, 443, 443, 443, 443], "q = (0, 0, 1/2)": [16, 16, 21, 21, 28, 28, 32, 32, 37, 37, 43, 43, 43, 43, 47, 47, 49, 49, 49, 49, 52, 52, 53, 53, 56, 56, 60, 60, 60, 60, 61, 61, 67, 67, 71, 71, 74, 74, 75, 75, 79, 79, 81, 81, 84, 84, 87, 87, 96, 96, 98, 98, 106, 106, 107, 107, 110, 110, 111, 111, 157, 157, 159, 159, 169, 169, 169, 169, 171, 171, 174, 174, 177, 177, 178, 178, 182, 182, 183, 183, 411, 411, 415, 415, 415, 415, 422, 422, 428, 428, 433, 433, 443, 443, 444, 444], "q = (0, 1/2, 0)": [20, 20, 20, 20, 30, 30, 31, 31, 34, 34, 42, 42, 42, 42, 45, 45, 48, 48, 48, 48, 50, 50, 55, 55, 57, 57, 61, 61, 61, 61, 64, 64, 65, 65, 68, 68, 71, 71, 75, 75, 80, 80, 81, 81, 82, 82, 85, 85, 98, 98, 103, 103, 106, 106, 107, 107, 110, 110, 110, 110, 156, 156, 161, 161, 168, 168, 170, 170, 172, 172, 175, 175, 176, 176, 178, 178, 182, 182, 184, 184, 411, 411, 414, 414, 417, 417, 420, 420, 427, 427, 437, 437, 442, 442, 443, 443], "q = (0, 1/2, 1/2)": [21, 21, 22, 22, 29, 29, 33, 33, 35, 35, 37, 37, 40, 40, 47, 47, 51, 51, 51, 51, 53, 53, 56, 56, 58, 58, 60, 60, 62, 62, 66, 66, 66, 66, 68, 68, 69, 69, 72, 72, 81, 81, 81, 81, 82, 82, 84, 84, 97, 97, 100, 100, 107, 107, 107, 107, 109, 109, 112, 112, 157, 157, 158, 158, 168, 168, 171, 171, 172, 172, 174, 174, 177, 177, 178, 178, 182, 182, 184, 184, 411, 411, 412, 412, 416, 416, 420, 420, 431, 431, 434, 434, 443, 443, 444, 444], "q = (1/2, 1/2, 0)": [22, 22, 22, 22, 32, 32, 32, 32, 35, 35, 35, 35, 48, 48, 48, 48, 50, 50, 50, 50, 55, 55, 55, 55, 57, 57, 57, 57, 61, 61, 61, 61, 64, 64, 64, 64, 76, 76, 76, 76, 80, 80, 80, 80, 84, 84, 84, 84, 98, 98, 98, 98, 107, 107, 107, 107, 110, 110, 110, 110, 158, 158, 158, 158, 169, 169, 169, 169, 173, 173, 173, 173, 180, 180, 180, 180, 181, 181, 181, 181, 413, 413, 413, 413, 416, 416, 416, 416, 433, 433, 433, 433, 443, 443, 443, 443], "q = (1/2, 1/2, 1/2)": [23, 23, 23, 23, 30, 30, 30, 30, 39, 39, 39, 39, 46, 46, 46, 46, 50, 50, 50, 50, 56, 56, 56, 56, 59, 59, 59, 59, 63, 63, 63, 63, 69, 69, 69, 69, 75, 75, 75, 75, 78, 78, 78, 78, 81, 81, 81, 81, 98, 98, 98, 98, 108, 108, 108, 108, 110, 110, 110, 110, 157, 157, 157, 157, 168, 168, 168, 168, 172, 172, 172, 172, 179, 179, 179, 179, 183, 183, 183, 183, 412, 412, 412, 412, 416, 416, 416, 416, 434, 434, 434, 434, 443, 443, 443, 443]}, "dispersion_cm-1": {"(ζ, 0, 0)": {"ζ = 0": [0, 0, 0, 18, 23, 28, 33, 33, 38, 39, 40, 41, 41, 43, 45, 46, 46, "…", 437, 443, 443, 443, 443], "ζ = 1/4*": [9, 11, 16, 22, 25, 29, 34, 35, 38, 38, 40, 42, 42, 43, 43, "…", 436, 443, 443, 443, 443], "ζ = 1/2": [14, 14, 23, 23, 28, 28, 35, 35, 40, 40, 42, 42, 44, 44, 46, 46, 46, 46, 48, 48, 54, 54, 56, 56, 56, 56, 59, 59, 59, 59, "…", 420, 420, 428, 428, 434, 434, 443, 443, 443, 443]}, "(0, ζ, 0)": {"ζ = 0": [0, 0, 0, 18, 23, 28, 33, 38, 39, 40, 41, 41, 41, 43, 45, 46, 46, "…", 440, 442, 443, 443, 443], "ζ = 1/4*": [9, 9, 17, 22, 27, 29, 31, 34, 34, 37, 40, 42, 43, 43, 44, "…", 434, 439, 442, 443, 443, 443], "ζ = 1/2": [20, 20, 20, 20, 30, 30, 31, 31, 34, 34, 42, 42, 42, 42, 45, 45, 48, 48, 48, 48, 50, 50, 55, 55, 57, 57, 61, 61, 61, 61, 64, 64, "…", 420, 420, 427, 427, 437, 437, 442, 442, 443, 443]}, "(0, 0, ζ)": {"ζ = 0": [0, 0, 0, 18, 23, 28, 33, 33, 38, 39, 40, 41, 41, 43, 45, 46, 46, "…", 437, 442, 443, 443, 444], "ζ = 1/4*": [9, 11, 21, 21, 22, 29, 30, 33, 36, 40, 40, 42, 44, 45, 45, "…", 436, 442, 443, 443, 444], "ζ = 1/2": [16, 16, 21, 21, 28, 28, 32, 32, 37, 37, 43, 43, 43, 43, 47, 47, 49, 49, 49, 49, 52, 52, 53, 53, 56, 56, 59, 59, 60, 60, "…", 422, 422, 428, 428, 433, 433, 443, 443, 444, 444]}}, "density_of_states": {"bin_width_cm-1": 25, "percent_of_modes": [4, 16, 21, 13, 9, 0, 12, 9, 0, 0, 0, 0, 0, 0, 0, 0, 8, 8]}, "mean_frequency_cm-1": 148, "mean_frequency_by_element_cm-1": {"Cs": 58, "Ta": 149, "S": 215}, "debye_temperature_of_the_mean_frequency_K": 283, "widest_gap_cm-1": 225, "branch_groups": [{"branches": 60, "range_cm-1": [0, 112], "kinetic_energy_percent": {"Cs": 60, "S": 27, "Ta": 13}}, {"branches": 20, "range_cm-1": [156, 186], "kinetic_energy_percent": {"S": 91}}, {"branches": 16, "range_cm-1": [411, 444], "kinetic_energy_percent": {"S": 85, "Ta": 15}}], "zero_point_energy_meV_per_atom": 27.5, "vibrational_free_energy_meV_per_atom": {"50 K": 25, "100 K": 17, "200 K": -12, "298 K": -51, "600 K": -216, "1000 K": -494}, "vibrational_entropy_J_per_K_mol_atoms": {"50 K": 9.9, "100 K": 20.5, "200 K": 34.3, "298 K": 43.4, "600 K": 60.2, "1000 K": 72.8}, "isochoric_heat_capacity_J_per_K_mol_atoms": {"50 K": 12.5, "100 K": 17.9, "200 K": 21.8, "298 K": 23.3, "600 K": 24.5, "1000 K": 24.8}, "isochoric_specific_heat_at_298_K_J_per_g_K": 0.263, "mean_on_site_force_constant_N_per_m": {"Cs": 30, "Ta": 457, "S": 124}, "rms_displacement_along_one_axis_at_298_K_Å": {"Cs": 0.179, "Ta": 0.135, "S": 0.171}, "rms_displacement_along_one_axis_at_0_K_Å": {"Cs": 0.052, "Ta": 0.038, "S": 0.064}, "rms_displacement_by_axis_at_298_K_Å": {"Cs": {"a": 0.165, "b": 0.205, "c": 0.165}, "Ta": {"a": 0.123, "b": 0.158, "c": 0.122}, "S": {"a": 0.157, "b": 0.191, "c": 0.165}}}, "ground_state": {"method": "r²SCAN+rVV10", "program": "dft", "energy_above_hull_meV_per_atom": 0, "magnetic_order": "none"}, "notes_on_the_results": {"notes": ["The zone's boundary is listed only where a wave doubles the cell. The softest mode there has 67% of its kinetic energy on Cs, 17% on S and 16% on Ta, and moves the atoms mostly along b. Cs moves furthest."]}, "run_times": {"this_property": ["r²SCAN+rVV10 single point, 119 runs: from 12 s (32 atoms, 16 k-points) to 51 s (64 atoms, 2×2×2 k-mesh) on 16 vCPUs (AMD EPYC), summing to 65 min.", "r²SCAN DFPT permittivity and Born charges with their ground state (32 atoms, 8 k-points, further k-points of its own for the field's response): 60 s on 16 vCPUs (AMD EPYC).", "phonopy, phonon spectrum and thermal properties from given force constants (32 atoms): 4 s on 4 vCPUs (AMD EPYC).", "phonopy, phonon density of states from given force constants (32 atoms): 2 s on 4 vCPUs (AMD EPYC).", "phonopy, phonon dispersion from given force constants (32 atoms): 2 s on 4 vCPUs (AMD EPYC).", "Together these used 18 vCPU-hours."]}}